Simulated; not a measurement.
{"formula": "Zr2Pd3Au2", "space_group": "C2/m", "property": "optical response and colour of a metal", "method": {"name": "r²SCAN", "program": "dft", "known_error": "In our tests on 21 metals, its reflectance near 633 nm missed the measured one by 4 percentage points in the median, but by 19 to 28 in copper, TiN and AuAl₂, and in an earlier test by 38 in VN."}, "notes": ["The spectrum is that of independent particles, without local fields or spin–orbit coupling. The free electrons' damping isn't calculated, but taken as 0.1 eV. The transitions between bands are smeared by 0.1 eV, and their lifetimes, which would smooth peaks and dips, are left out.", "A reflectance is a flat surface's at normal incidence, and the colour is that of its mirror reflection in daylight. They and ε are means over polarisations. The film is free-standing and has that mean ε, and the sunlight is AM1.5G. The sphere is far smaller than the wavelength, and a value for a range is a mean over photon energy.", "r²SCAN puts the filled d bands of Au too high, so any transitions from them begin too low, in a true metal by some tenths of an eV.", "The lowest plasmon is taken as the first energy at which ε₁ rises through zero with an ε₂ under 2, or under 5 if that zero is sharp. The strongest peak of energy loss can lie far higher. Over 8 eV ε₁ often grazes zero, so the plasmon can be many eV wide, and another zero could have counted. Its energy hasn't been tested against measurement."], "values": {"unscreened_plasma_energy_of_free_electrons_eV": 3.39, "least_unscreened_plasma_energy_over_polarisations_eV": 2.67, "polarisation_of_plasmon_and_onset": "in the direction in which the crystal conducts best", "lowest_plasmon_eV": 11.44, "interband_onset_eV": null, "reflectance_percent": {"450 nm": 51, "550 nm": 49, "633 nm": 52, "650 nm": 52}, "permittivity_at_633_nm": {"ε1": 8.0, "ε2": 22}, "interband_ε2": {"0.5 eV": 26, "0.75 eV": 24, "1 eV": 20, "1.25 eV": 21, "1.5 eV": 21, "2 eV": 21, "3 eV": 19, "5 eV": 12}, "colour_CIELAB": {"L*": 76, "a*": 1, "b*": -1, "C*": 1}, "sunlight_absorbed_by_an_opaque_piece_percent": 49, "daylight_through_a_10_nm_film_percent": 21, "width_of_hyperbolic_range_eV": 0.0, "absorption_of_a_small_sphere_in_water_um2_per_um3": {"400 to 700 nm": 10, "700 to 1350 nm": 4.1}, "mean_interband_ε2_from_800_to_2500_nm": 23}, "structure": {"cell": {"a": 9.261, "b": 3.914, "c": 6.659, "beta": 95.93}, "sites": [["Zr", "4i", 0.419, 0, 0.2596], ["Pd", "2a", 0, 0, 0], ["Pd", "4i", 0.2893, 0, 0.8622], ["Au", "4i", 0.1384, 0, 0.4252]], "relaxed_in": "r²SCAN", "starting_structure": "a calculated one from the Alexandria database"}, "ground_state": {"method": "r²SCAN", "program": "dft", "energy_above_hull_meV_per_atom": 18, "magnetic_order": "none"}, "notes_on_the_results": {"notes": ["The free electrons' plasma energy is 3.39 eV (3.8 along b, 3.6 nearly perpendicular to the ab plane and 2.7 at 6° from a). The plasmon is given for light polarised in the direction in which the crystal conducts best. That polarisation's ε₁ first rises through zero at 0.84 eV, but with an ε₂ of 29 that is too damped to count as a plasmon. The lowest zero that is sharp, or has little loss, is the plasmon at 11.44 eV.", "Up to 8 eV, the mean ε₂ of the transitions between bands has a local peak of 29 at 0.6 eV. For light polarised in the direction in which the crystal conducts best, the ε₂ of the transitions between bands is already over 1 at 0.3 eV, the lowest energy that is looked at, so no onset is given. A clear window, in which it stays under 1 just above the plasmon, is looked for only where the plasmon lies under 5 eV.", "At 633 nm, depending on the polarisation, the reflectance runs from 50 to 53%, a contrast of 2 points by the unrounded values.", "The absorption of a small sphere of it in water has no strong, clear peak between 0.5 and 5 eV, but rises to 45 μm² per μm³ by 5 eV. The sphere's plasmon needs ε₁ near −3.5 and a small ε₂.", "From 3.92 eV to 4.57 eV, ε₁ is negative for one polarisation and positive for another, and that is the widest of several such stretches. But to count as hyperbolic it has to be larger in size than ε₂ in both, and no such range is 0.05 eV wide. Within that stretch it comes nearest at 4.27 eV, where ε is −3.1 + 15i at 5° from c and 3.1 + 16i nearly perpendicular to the bc plane."]}, "run_times": {"this_property": ["r²SCAN single point with independent-particle optics (7 atoms, 576 k-points, 120 bands, k·p interpolation between the k-points): 3.0 min on 4 vCPUs (AMD EPYC)."]}}